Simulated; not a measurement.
{"material": "amorphous SnO₂", "defect": "interstitial Ag", "method": "These results are calculated by density functional theory, in the hybrid HSE06 unless a key names another functional. The film is modelled by 6 periodic cells, with no surface, which were chosen from 8 for a low energy and a wide gap. First the learned potential PET-MAD-S 1.6 quenched them from the melt at about 60 K/ps, with springs to keep hot anions from pairing. r²SCAN then aged each by keeping whichever of over 100 local disturbances lowered it, and r²SCAN+rVV10 relaxed it to zero stress. Plain r²SCAN then relaxed its atoms once more. Each site is a random hollow of a cell. The film only relaxes about the defect, and isn't melted or annealed with it, so an impurity that was there during growth may be bonded otherwise. The search can move the defect by a bond or more, and to another place at each charge. Our plane-wave PAW DFT code relaxed each charge at fixed volume and spin, first in r²SCAN (500 eV) from distorted starts and from the neighbouring charges' structures, and then in HSE06 (450 eV) from the best of those, and at some sites also from the bond that two holes make in the cell with nothing added, at the k-point (¼, ¼, ¼), with Γ too for the band edges. Spin–orbit coupling and zero-point motion are left out. Charged cells have Kumagai and Oba's correction, and vertical levels that of Gake et al., both in our own code, with the film's dielectric constants from perturbation theory in r²SCAN, at Γ in one to three of its cells. A carrier that is trapped away from the defect gets a point charge of its own, even in a neutral cell. Where such a neutral has one pair and no spin, the defect's point charge is shifted by the dipole of the ions' moves. With a distant carrier the correction is rough, and can be off by more than the error stated below.", "known_error": "In our tests, mostly on vacancies, H and main-group guests in oxides and nitrides, a site's thermodynamic level in HSE06 moved by 0.05 eV in VASP at the same structures (root mean square), by 0.2 in a cell four times as large, and by 0.2 with 60% more starts, which moved a mean of six sites by 0.1. Most hardly moved, and a few by 1 eV or more. Those starts moved HSE06's vertical levels by 0.4 eV, and formation energies in both HSE06 and r²SCAN by 0.2, apart from two sites in Si₃N₄. Where we compared them, HSE06's gaps of such cells lay from about 1.5 eV under measured ones (SiO₂ and AlN) to about 1 over (Nb₂O₅), so whether a level near an edge is in a real film's gap isn't settled.", "check_against_measurements": "In HSE06, eleven vertical levels in amorphous oxides were 0.9 eV from measured absorption, photoemission and detrapping energies (root mean square), which misses our bar of 0.6, though an absorption also has the attraction that these leave out. The error in a change was 1.2 eV, against 2.1 for predicting none. HSE06's thermodynamic levels in two silicate glasses failed against redox potentials in melts: under 80% of pairs were in order, and changes were worse than predicting none. A melt compensates each charge and these cells don't, and the errors follow the defect's charge, by about 1 eV for each unit.", "definitions": "A level is the Fermi level at which two relaxed charges are equal in energy, whatever barrier lies between them. A vertical level keeps the atoms of its first charge, and has no attraction between electron and hole. Each method's edges are its own highest filled and lowest empty levels of the same cell with nothing added. They can be tail states, and they and the film's own traps can lie on the miscoordinated atoms that a fast quench leaves. U is the level at which a charge gains an electron less that at which it loses one. It is given only at sites where every carrier is on or beside the defect, and the spin on the Ag changes in both steps with no bond between anions made or broken, so its mean needn't be the difference of the mean levels. A carrier counts as spread if under about half of it lies in a sphere of 15 atoms' volume. So small a cell can't hold a shallow, hydrogen-like state. A state with no unpaired electron is spin-restricted. Some vertical levels' final states were also tried with two unpaired electrons, of parallel or opposed spins, and the lowest that is on or beside the defect counts. Each method has its own state of each charge, which is the lowest that it found before any correction, except that one with a spread carrier has to be 0.7 eV lower to count, and one with a carrier trapped elsewhere 0.5 eV. Charges that weren't tried can be lower, as the film itself can trap further carriers. A bond is any contact within 0.45 Å of the covalent radii's sum that no third atom bridges at over 80°. But two cations, or two anions, that have two N or O neighbours in common count as bonded only if they share a filled orbital near the gap. Formation energies have the Fermi level at the method's own valence edge, and exchange atoms with fcc Ag. They leave out what the glass itself gained, where undoing the defect shows a gain. If the Ag held all the change, its formal valence would be the charge.", "charges_tried": ["+3", "+2", "+1", "0", "−1"], "sites": 6, "levels": [{"charges": "+3/+2", "above_valence_edge_in_hse06_ev": {"mean": 1.29, "standard_deviation": 0.68, "sites": 6}, "below_conduction_edge_in_hse06_ev": {"mean": 1.01, "standard_deviation": 0.65, "sites": 6}, "above_valence_edge_by_site_in_hse06_ev": [0.91, 1.08, 1.66, 0.3, 2.26, 1.55], "above_valence_edge_where_all_carriers_are_on_or_beside_the_defect_in_hse06_ev": {"mean": 1.1, "standard_deviation": 0.55, "sites": 5}, "above_valence_edge_in_r2scan_ev": {"mean": 0.37, "standard_deviation": 0.37, "sites": 6}, "notes_on_hse06": ["At 1 of the 6 sites a carrier lies mainly on the film's atoms beyond the defect's first neighbours at charge +3, in a trap that the film has anyway or that the defect made."]}, {"charges": "+2/+1", "above_valence_edge_in_hse06_ev": {"mean": 1.12, "standard_deviation": 0.41, "sites": 6}, "below_conduction_edge_in_hse06_ev": {"mean": 1.19, "standard_deviation": 0.41, "sites": 6}, "above_valence_edge_by_site_in_hse06_ev": [1.44, 1.28, 1.16, 1.24, 0.3, 1.3], "above_valence_edge_in_r2scan_ev": {"mean": 0.51, "standard_deviation": 0.32, "sites": 6}}, {"charges": "+1/0", "above_valence_edge_in_hse06_ev": null, "below_conduction_edge_in_hse06_ev": null, "above_valence_edge_by_site_in_hse06_ev": [null, null, null, null, null, null], "notes_on_hse06": ["At all 6 sites there is no value, as a carrier is spread over the cell at charge 0."]}, {"charges": "0/−1", "above_valence_edge_in_hse06_ev": null, "below_conduction_edge_in_hse06_ev": null, "above_valence_edge_by_site_in_hse06_ev": [null, null, null, null, null, null], "notes_on_hse06": ["At all 6 sites there is no value, as a carrier is spread over the cell at charge 0 and −1."]}, {"charges": "+3/+1", "above_valence_edge_in_hse06_ev": {"mean": 1.21, "standard_deviation": 0.24, "sites": 6}, "below_conduction_edge_in_hse06_ev": {"mean": 1.1, "standard_deviation": 0.19, "sites": 6}, "above_valence_edge_by_site_in_hse06_ev": [1.18, 1.18, 1.41, 0.77, 1.28, 1.43], "above_valence_edge_where_all_carriers_are_on_or_beside_the_defect_in_hse06_ev": {"mean": 1.19, "standard_deviation": 0.27, "sites": 5}, "above_valence_edge_in_r2scan_ev": {"mean": 0.44, "standard_deviation": 0.15, "sites": 6}, "notes_on_hse06": ["At 1 of the 6 sites a carrier lies mainly on the film's atoms beyond the defect's first neighbours at charge +3, in a trap that the film has anyway or that the defect made."]}], "vertical_levels": [{"from_charge": "+3", "to_charge": "+2", "above_valence_edge_in_hse06_ev": {"mean": 2.01, "standard_deviation": 0.52, "sites": 3}, "below_conduction_edge_in_hse06_ev": {"mean": 0.25, "standard_deviation": 0.48, "sites": 3}, "above_valence_edge_by_site_in_hse06_ev": [2.32, 2.31, null, 1.42, null, null], "notes_on_hse06": ["At 1 of the 6 sites it lies within the conduction band.", "At 3 of the 6 sites there is no value, as a carrier lay away from the defect, the orbital nearest the gap wasn't the defect's, the changed state wasn't found on it, or a calculation failed. Any mean leaves such sites out."]}, {"from_charge": "+2", "to_charge": "+3", "above_valence_edge_in_hse06_ev": {"mean": -0.51, "standard_deviation": 0.18, "sites": 5}, "below_conduction_edge_in_hse06_ev": {"mean": 2.82, "standard_deviation": 0.21, "sites": 5}, "above_valence_edge_by_site_in_hse06_ev": [-0.56, -0.31, -0.34, -0.72, null, -0.6], "notes_on_hse06": ["At 5 of the 6 sites it lies within the valence band.", "At 1 of the 6 sites there is no value, as a carrier lay away from the defect, the orbital nearest the gap wasn't the defect's, the changed state wasn't found on it, or a calculation failed. Any mean leaves such sites out."]}, {"from_charge": "+2", "to_charge": "+1", "above_valence_edge_in_hse06_ev": {"mean": 2.35, "standard_deviation": 0.32, "sites": 6}, "below_conduction_edge_in_hse06_ev": {"mean": -0.04, "standard_deviation": 0.34, "sites": 6}, "above_valence_edge_by_site_in_hse06_ev": [2.41, 2.61, 2.51, 2.35, 1.72, 2.5], "notes_on_hse06": ["At 4 of the 6 sites it lies within the conduction band."]}, {"from_charge": "+1", "to_charge": "+2", "above_valence_edge_in_hse06_ev": {"mean": 0.1, "standard_deviation": 0.31, "sites": 5}, "below_conduction_edge_in_hse06_ev": {"mean": 2.2, "standard_deviation": 0.28, "sites": 5}, "above_valence_edge_by_site_in_hse06_ev": [0.5, -0.15, -0.24, 0.13, null, 0.29], "notes_on_hse06": ["At 2 of the 6 sites it lies within the valence band.", "At 1 of the 6 sites there is no value, as a carrier lay away from the defect, the orbital nearest the gap wasn't the defect's, the changed state wasn't found on it, or a calculation failed. Any mean leaves such sites out."]}], "u_by_charge_in_hse06_ev": {"+2": {"mean": 0.55, "standard_deviation": 0.37, "sites": 3}}, "states_in_hse06": [{"charge": "+3", "sites_by_where_its_carriers_lie": {"on or beside the defect": 5, "some trapped elsewhere in the film": 1}, "sites_where_it_is_the_lowest_of_the_charges_tried_somewhere_in_the_gap": 6, "sites_by_unpaired_electrons": {"0": 6}, "sites_with_a_new_bond_between_anions": {"O–O": 3}, "the_guests_spin_and_bonds_are_of": "the 5 of these sites with no carrier elsewhere", "bonds_of_the_added_Ag": {"O": {"mean_number": 4.2, "mean_length_angstrom": 2.15}, "Sn": {"mean_number": 0.4, "mean_length_angstrom": 2.93}}, "formation_energy_in_r2scan_ev": {"mean": -1.33, "standard_deviation": 0.9, "sites": 6}}, {"charge": "+2", "sites_by_where_its_carriers_lie": {"on or beside the defect": 6}, "sites_where_it_is_the_lowest_of_the_charges_tried_somewhere_in_the_gap": 3, "sites_by_unpaired_electrons": {"1": 6}, "sites_by_element_with_most_spin": {"Ag": 5, "O": 1}, "spin_on_the_added_Ag_where_the_state_has_unpaired_electrons": {"mean": 0.45, "standard_deviation": 0.06, "sites": 6}, "bonds_of_the_added_Ag": {"O": {"mean_number": 4.7, "mean_length_angstrom": 2.24}}, "formation_energy_in_r2scan_ev": {"mean": -0.97, "standard_deviation": 0.89, "sites": 6}}, {"charge": "+1", "sites_by_where_its_carriers_lie": {"on or beside the defect": 6}, "sites_where_it_is_the_lowest_of_the_charges_tried_somewhere_in_the_gap": 6, "sites_by_unpaired_electrons": {"0": 6}, "bonds_of_the_added_Ag": {"O": {"mean_number": 3.7, "mean_length_angstrom": 2.32}, "Sn": {"mean_number": 0.2, "mean_length_angstrom": 2.89}}, "formation_energy_in_r2scan_ev": {"mean": -0.46, "standard_deviation": 0.94, "sites": 6}}, {"charge": "0", "sites_by_where_its_carriers_lie": {"some spread over the cell": 6}, "sites_where_it_is_the_lowest_of_the_charges_tried_somewhere_in_the_gap": 0}, {"charge": "−1", "sites_by_where_its_carriers_lie": {"some spread over the cell": 6}, "sites_where_it_is_the_lowest_of_the_charges_tried_somewhere_in_the_gap": 0}], "film": {"cells": 6, "atoms_in_a_cell": {"O": 70, "Sn": 35}, "atoms_of_all_its_cells_by_number_of_bonds_in_r2scan": {"O": {"2": 32, "3": 369, "4": 19}, "Sn": {"5": 31, "6": 161, "7": 18}}, "density_in_r2scan_rvv10_g_per_cm3": 6.65, "static_dielectric_constant_in_r2scan": 14.85, "electronic_dielectric_constant_in_r2scan": 4.44, "gap_in_hse06_ev": 2.31, "gap_in_r2scan_ev": 1.22, "cells_found_to_trap_one_hole_stably_with_nothing_added_in_hse06": "6 of 6", "level_of_that_hole_above_valence_edge_in_hse06_ev": {"mean": 0.95, "standard_deviation": 0.16, "sites": 6}, "cells_found_to_trap_one_electron_stably_with_nothing_added_in_hse06": "0 of 6"}, "run_times": ["a batch of r²SCAN relaxations in our DFT code, 177 runs (105 to 106 atoms): 14 to 972 s each on 16 vCPUs (AMD EPYC, Intel Xeon).", "a batch of r²SCAN single points in our DFT code, 6 runs (105 atoms): 9 to 14 s each on 16 vCPUs (AMD EPYC).", "a batch of HSE06 relaxations in our DFT code, 46 runs (105 to 106 atoms): 82 to 1,032 s each on 16 vCPUs (AMD EPYC).", "a batch of HSE06 single points in our DFT code, 12 runs (105 to 106 atoms): 34 to 1,073 s each on 16 vCPUs (AMD EPYC).", "a further HSE06 relaxation in our DFT code, 4 runs (106 atoms): 155 to 448 s each on 16 vCPUs (Intel Xeon).", "a further r²SCAN relaxation in our DFT code, 4 runs (106 atoms): 28 to 69 s each on 16 vCPUs (Intel Xeon).", "a further HSE06 single point in our DFT code, 2 runs (106 atoms): 461 to 542 s each on 8 vCPUs (Intel Xeon)."]}